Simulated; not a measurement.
{"formula": "Al2W3O12", "space_group": "Pbcn", "property": "relaxed structure and ground state", "method": {"name": "rVV10", "program": "VASP 6.6.1", "in_general": "The crystal is relaxed with density functional theory in VASP, a plane-wave PAW code, using rVV10, a nonlocal van der Waals functional, with spin. DFT starts from a learned potential's guess (PET-MAD or PET-OMat) where that lies near the starting structure, and from the starting structure too where the guess goes far. A few collinear magnetic orders are tried wherever a moment survives, and the relaxation keeps the starting symmetry unless such an order lowers it. All this is at 0 K, for perfectly ordered crystals, without zero-point energy, spin–orbit coupling or a Hubbard U. VASP gives the energies, forces and stresses, and our own optimiser moves the atoms and the cell, with the stress corrected for the finite cutoff."}, "structure": {"cell": {"a": 12.665, "b": 9.164, "c": 9.238}, "sites": [["Al", "8d", 0.1206, 0.2503, 0.0355], ["W", "4c", 0, 0.5233, 0.25], ["W", "8d", 0.145, 0.1003, 0.3787], ["O", "8d", 0.0192, 0.1784, 0.4231], ["O", "8d", 0.0624, 0.3662, 0.8854], ["O", "8d", 0.0986, 0.4083, 0.1687], ["O", "8d", 0.1404, 0.094, 0.9042], ["O", "8d", 0.1738, 0.1345, 0.1909], ["O", "8d", 0.2435, 0.1798, 0.494]], "relaxed_in": "rVV10", "starting_structure": "a calculated one from the Materials Project", "before_relaxation": {"space_group": "Pbcn", "cell": {"a": 12.608, "b": 9.087, "c": 9.165}, "sites": [["Al", "8d", 0.1197, 0.2502, 0.035], ["W", "4c", 0, 0.524, 0.25], ["W", "8d", 0.1449, 0.1025, 0.3806], ["O", "8d", 0.02, 0.1808, 0.4262], ["O", "8d", 0.0644, 0.365, 0.8827], ["O", "8d", 0.0966, 0.4091, 0.1653], ["O", "8d", 0.14, 0.0914, 0.9075], ["O", "8d", 0.1708, 0.1366, 0.1924], ["O", "8d", 0.2445, 0.1818, 0.4933]]}}, "values": {"volume_Å3_per_atom": 15.77, "density_g_per_cm3": 4.94, "formation_energy_eV_per_atom": -2.56, "band_gap_eV": 4.37, "least_direct_gap_eV": 4.43, "magnetic_order": "none"}, "notes_on_the_results": {"notes": ["Relaxed Al₂W₃O₁₂: space group Pbcn, 68 atoms in the primitive cell, 15.77 Å³ per atom, 4.94 g/cm³", "Neighbours: Al has 6 O at 1.88 to 1.93 Å [AlO₆ octahedron]. W1 and W2 have 4 O at 1.79 to 1.80 Å [WO₄ tetrahedron]. O1, O2, O3, O4, O5 and O6 have 1 W at 1.79 to 1.80 Å and 1 Al at 1.88 to 1.93 Å (W–O–Al 139 to 176°). The shortest Al–W distance is 3.47 Å.", "Formation energy: −2.560 eV per atom, from fcc Al (space group Fm-3m), bcc W (space group Im-3m) and O₂ molecules.", "Magnetism: no moments survive from a start with parallel spins.", "Band gap (rVV10): 4.37 eV, indirect, from Γ to a point near k = (0, 0.42, 0). At their nearest, the two edges' k-points lie 0.29 Å⁻¹ apart. The least direct gap is 4.43 eV, at a point near k = (0, 0.17, 0). Here k is in the reciprocal axes of the conventional cell."]}, "run_times": {"this_calculation": ["The learned potential PET-MAD, first guess at the structure, which DFT may not use (68 atoms): 32 s on 4 vCPUs (AMD EPYC).", "VASP, rVV10 single point, 2 runs (68 atoms): 8.5 min (4 k-points, spin-polarised, light settings) and 42 min (24 k-points) on 32 vCPUs.", "The learned potential PET-OMat, finite-difference Hessian to precondition DFT's relaxation (68 atoms): 26 s on 4 vCPUs (AMD EPYC).", "VASP, rVV10 relaxation (68 atoms, 4 k-points, 5 steps): 66 min on 32 vCPUs (Intel Xeon).", "VASP, rVV10 single point with band energies (68 atoms, 8 k-points, bands at 70 k-points): 58 min on 32 vCPUs (AMD EPYC).", "Together these used 93 vCPU-hours."]}}